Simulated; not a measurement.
{"material": "amorphous Ti₆₃Hf₃₇ oxide", "family": "amorphous high-κ oxides", "design": {"base": "Hf", "second": "Ti", "second_percent": 63, "third": null, "third_percent": 0, "fourth": null, "fourth_percent": 0, "nitrogen": 0}, "nominal_atomic_percent": {"Hf": 12.33, "O": 66.67, "Ti": 21.0}, "method": "One cell of this glass, which learned potentials quenched from the melt and DFT then relaxed. One cell's values scatter about the glass's. Springs kept the hot anions from pairing. So fast a quench leaves more disorder than a real glass has, and the composition may really crystallise or unmix. VASP then calculated the cells in r²SCAN+rVV10 at one k-point, without spin. A cell counts as relaxed if no force is over 0.15 eV/Å. A learned potential proposes how the ions follow a strain or a field, and directions in which it slides are pinned. That can leave one cell's modulus a fifth too high. The moduli are Voigt's averages, an upper bound. Neighbours are counted within 1.32 times the cation's usual distance to its three nearest anions, and their means are over the cations. The mean bond length averages each kind of bond's median. The formation energy is from the elements' crystals and molecules, whose runs had their own cutoff and k-meshes, with no correction. The electrons' responses are plain r²SCAN's. The spectrum is of independent electrons on a finer mesh, with the empty bands raised by HSE06's shift. Tauc's line is fitted where α is 30,000 to 200,000 per cm, and no gap is given where it ends well below the cells' lowest transitions. The index is at 633 nm, from ε∞ in a finite field, with that spectrum's dispersion.", "check_against_measurements": {"summary": "Against measurements on dense films and bulk glasses of oxides and oxynitrides, this method's mean error, and its root-mean-square error in a change, were: density 1% low and 5% (45 cases); Young's modulus 18% low and 21% (29 cases); index 1% high and 3% (34 cases); dielectric constant κ 3% low and 37% (76 cases); Tauc gap 13% low and 23% (31 cases, and 1 with no value). Over amorphous materials of all sorts, they were 1% high and 2% for 50 bond lengths, and 1% high and 13% for 53 coordination numbers. No formation energy or thermal conductivity was compared.", "properties": {"density": {"bar": "met", "least_change_taken_as_resolved": "12%"}, "Young's modulus": {"bar": "missed, with an error in a change of 21% (23% among films), against a bar of 11% and 64% for predicting no change", "least_change_taken_as_resolved": "26%"}, "refractive index": {"bar": "missed, with an error in a change of 4.1% among films, against a bar of 3.5% and 19% for predicting no change", "least_change_taken_as_resolved": "7%"}, "dielectric constant κ": {"bar": "missed, with an error in a change of 37% (45% among films), against a bar of 15% and 90% for predicting no change", "least_change_taken_as_resolved": "57%"}, "Tauc gap": {"bar": "missed, with an error in a change of 23%, against a bar of 9% and 39% for predicting no change", "least_change_taken_as_resolved": "26%"}, "mean bond length": {"bar": "missed, with an error in a change of 2.7% among films, against a bar of 2% and 22% for predicting no change", "least_change_taken_as_resolved": "4%"}, "mean coordination number": {"bar": "missed, with an error in a change of 13% (15% among films), against a bar of 10% and 69% for predicting no change", "least_change_taken_as_resolved": "17%"}}}, "atoms_in_the_cell": {"Hf": 12, "O": 66, "Ti": 21}, "density_g_per_cm3": 6.007, "youngs_modulus_gpa": 125.662, "mean_coordination": 5.848, "mean_bond_length_angstrom": 2.001, "formation_energy_ev_per_atom": -3.454, "static_dielectric_constant": 25.174, "refractive_index": 2.276, "tauc_gap_ev": 4.202, "bulk_modulus_gpa": 101.017, "shear_modulus_gpa": 48.606, "electronic_dielectric_constant": 4.926, "hse06_gap_between_levels_at_gamma_ev": 4.089, "failures": [], "structure_from_the_learned_potential": {"cubic_cell_side_angstrom": 10.532, "positions_angstrom": {"Hf": [[8.272, 5.547, 4.742], [7.338, 10.183, 3.394], [8.176, 1.214, 0.491], [3.775, 0.135, 4.181], [3.435, 0.027, 7.96], [7.147, 4.703, 9.625], [10.218, 6.428, 8.533], [4.961, 0.078, 0.779], [3.873, 3.8, 7.186], [1.73, 2.96, 2.956], [0.674, 6.154, 2.541], [9.898, 1.042, 5.167]], "O": [[6.982, 3.106, 0.537], [1.48, 4.763, 3.879], [3.796, 0.945, 9.844], [5.99, 8.983, 0.178], [5.657, 3.713, 8.476], [4.243, 10.082, 6.008], [3.754, 5.41, 8.398], [4.314, 4.442, 3.041], [9.239, 5.255, 2.979], [6.696, 0.701, 1.728], [0.941, 4.565, 1.303], [10.026, 2.445, 6.727], [5.232, 9.637, 8.31], [3.141, 7.517, 9.353], [8.363, 5.547, 8.157], [6.865, 1.542, 6.599], [8.75, 7.289, 5.391], [9.507, 10.417, 6.896], [4.848, 7.372, 6.674], [1.886, 2.318, 1.017], [6.58, 0.76, 9.649], [2.323, 9.353, 3.347], [3.308, 5.552, 5.906], [10.012, 5.069, 6.009], [0.982, 7.144, 4.461], [5.652, 1.074, 4.166], [0.932, 10.04, 5.37], [3.968, 7.118, 3.829], [5.123, 3.673, 5.523], [8.003, 2.958, 8.63], [6.842, 5.401, 1.25], [10.115, 8.14, 7.435], [6.884, 9.313, 5.256], [1.655, 9.766, 9.0], [8.126, 1.405, 4.316], [0.089, 2.016, 9.555], [4.407, 1.785, 7.476], [9.272, 9.657, 4.375], [4.551, 2.104, 1.461], [1.674, 0.962, 7.301], [9.385, 2.683, 1.327], [7.8, 3.878, 5.821], [8.121, 7.822, 10.42], [10.151, 7.927, 2.443], [8.891, 10.347, 1.878], [5.947, 6.371, 9.565], [2.43, 8.698, 7.035], [8.78, 10.139, 9.868], [1.863, 3.613, 6.504], [0.267, 7.404, 10.147], [2.987, 1.87, 3.945], [4.25, 4.353, 0.333], [6.371, 5.996, 4.541], [0.624, 9.7, 0.809], [7.238, 8.224, 2.509], [4.841, 9.687, 2.726], [9.038, 4.835, 0.12], [0.086, 4.328, 8.684], [6.951, 3.564, 3.132], [2.581, 3.125, 8.894], [7.388, 8.593, 7.625], [1.376, 6.272, 7.364], [4.74, 7.037, 1.237], [0.261, 2.054, 3.741], [2.112, 7.207, 1.586], [3.32, 9.363, 0.779]], "Ti": [[4.659, 5.539, 4.514], [3.282, 2.625, 10.519], [4.26, 6.153, 10.078], [5.653, 8.923, 6.645], [3.589, 8.078, 2.371], [7.226, 9.277, 9.35], [8.582, 8.878, 6.149], [0.627, 8.815, 3.962], [1.832, 8.637, 10.469], [8.21, 4.116, 1.841], [9.575, 8.913, 0.904], [10.501, 3.627, 0.013], [5.39, 3.704, 1.799], [6.523, 2.434, 4.968], [6.658, 7.379, 1.096], [6.224, 1.957, 8.184], [8.926, 3.845, 7.266], [3.141, 7.022, 7.449], [1.313, 5.199, 5.758], [0.962, 2.501, 8.021], [0.715, 9.618, 7.306]]}}, "structure_relaxed_by_dft": {"cubic_cell_side_angstrom": 10.513, "positions_angstrom": {"Hf": [[8.256, 5.513, 4.725], [7.323, 10.168, 3.39], [8.177, 1.22, 0.486], [3.759, 0.129, 4.182], [3.432, 0.016, 7.952], [7.121, 4.693, 9.602], [10.186, 6.418, 8.52], [4.962, 0.087, 0.781], [3.862, 3.794, 7.182], [1.729, 2.97, 2.933], [0.676, 6.152, 2.548], [9.883, 1.047, 5.16]], "O": [[6.979, 3.095, 0.537], [1.5, 4.766, 3.869], [3.804, 0.943, 9.817], [5.989, 8.963, 0.178], [5.626, 3.7, 8.471], [4.236, 10.052, 6.008], [3.721, 5.401, 8.4], [4.301, 4.431, 3.038], [9.235, 5.256, 2.965], [6.694, 0.7, 1.727], [0.947, 4.57, 1.304], [10.0, 2.435, 6.718], [5.242, 9.637, 8.301], [3.154, 7.529, 9.322], [8.339, 5.531, 8.136], [6.831, 1.514, 6.587], [8.728, 7.264, 5.351], [9.491, 10.394, 6.88], [4.844, 7.35, 6.681], [1.875, 2.32, 0.995], [6.579, 0.758, 9.645], [2.32, 9.325, 3.34], [3.292, 5.542, 5.915], [9.981, 5.046, 5.984], [0.973, 7.133, 4.475], [5.629, 1.069, 4.165], [0.944, 10.057, 5.351], [3.941, 7.094, 3.834], [5.11, 3.674, 5.521], [7.971, 2.948, 8.612], [6.816, 5.379, 1.235], [10.086, 8.119, 7.413], [6.87, 9.299, 5.248], [1.639, 9.735, 8.981], [8.107, 1.409, 4.309], [0.064, 2.009, 9.537], [4.377, 1.779, 7.454], [9.252, 9.645, 4.373], [4.554, 2.107, 1.452], [1.677, 0.956, 7.295], [9.376, 2.686, 1.339], [7.767, 3.861, 5.82], [8.114, 7.783, 10.387], [10.148, 7.925, 2.445], [8.898, 10.343, 1.881], [5.929, 6.369, 9.542], [2.416, 8.68, 7.0], [8.774, 10.111, 9.855], [1.85, 3.604, 6.497], [0.269, 7.39, 10.128], [2.98, 1.863, 3.913], [4.242, 4.352, 0.332], [6.356, 5.982, 4.517], [0.637, 9.686, 0.816], [7.246, 8.221, 2.49], [4.835, 9.664, 2.73], [9.017, 4.812, 0.111], [0.091, 4.322, 8.668], [6.947, 3.566, 3.133], [2.567, 3.116, 8.88], [7.379, 8.569, 7.607], [1.357, 6.262, 7.354], [4.745, 7.025, 1.242], [0.259, 2.089, 3.748], [2.115, 7.189, 1.565], [3.324, 9.35, 0.778]], "Ti": [[4.646, 5.521, 4.513], [3.287, 2.621, 10.494], [4.244, 6.155, 10.061], [5.65, 8.905, 6.633], [3.593, 8.06, 2.37], [7.21, 9.254, 9.328], [8.578, 8.845, 6.133], [0.623, 8.803, 3.962], [1.834, 8.616, 10.463], [8.211, 4.11, 1.834], [9.557, 8.912, 0.901], [10.496, 3.62, 0.007], [5.391, 3.71, 1.796], [6.51, 2.426, 4.949], [6.657, 7.361, 1.088], [6.19, 1.933, 8.167], [8.894, 3.83, 7.255], [3.13, 7.007, 7.431], [1.3, 5.189, 5.747], [0.953, 2.489, 7.999], [0.72, 9.603, 7.294]]}}, "run_times": ["melt and quench on the learned potential PET-MAD-S 1.6 (with VASP's single points, to correct its pressure), 6 runs (99 to 102 atoms): 4,185 to 6,986 s each on 4 vCPUs (AMD EPYC, Intel Xeon).", "r²SCAN+rVV10 relaxation in VASP, 6 runs (99 to 102 atoms): 314 to 2,477 s each on 16 vCPUs (AMD EPYC, Intel Xeon).", "r²SCAN response to a field in VASP, 4 runs (99 to 102 atoms): 1,323 to 2,208 s each on 16 vCPUs (AMD EPYC).", "r²SCAN+rVV10 force constants in VASP, 4 runs (99 to 102 atoms): 725 to 1,186 s each on 16 vCPUs (AMD EPYC, Intel Xeon).", "r²SCAN+rVV10 elastic constants in VASP, 5 runs (99 to 102 atoms): 1,521 to 6,942 s each on 16 vCPUs (AMD EPYC).", "HSE06 levels in VASP, 4 runs (99 to 102 atoms): 213 to 322 s each on 16 vCPUs (AMD EPYC).", "r²SCAN optical spectrum in VASP, 4 runs (99 to 102 atoms): 622 to 1,019 s each on 16 vCPUs (AMD EPYC).", "r²SCAN+rVV10 elastic constants in VASP, with no result: 3,356 s on 16 vCPUs (Intel Xeon)."]}